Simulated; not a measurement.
{"material": "amorphous Zr₄₇Al₃₁Hf₁₁Y₁₁ oxynitride with 12% N", "nominal_atomic_percent": {"Al": 11.53, "Hf": 4.09, "N": 7.54, "O": 55.27, "Y": 4.09, "Zr": 17.48}, "how_its_cells_were_made": "The learned potential PET-MAD-S 1.6 cooled 6 melts of about 100 atoms (starting temperature 3500 to 4100 K) at 77 to 91 K/ps, with its pressure corrected to DFT's, to 45% of their starting temperature, and then to 300 K in a few ps. VASP, in r²SCAN+rVV10 without spin, then relaxed each glass's atoms and volume at 0 K. Springs kept the hot anions from pairing. So fast a quench leaves more disorder than a real glass has, and the composition may really crystallise or unmix.", "cell": "Number 6 of 6. One cell's values scatter about the glass's.", "atoms_in_the_cell": {"Al": 12, "Hf": 4, "N": 8, "O": 56, "Y": 4, "Zr": 18}, "structure": {"method": "A learned potential's quench, last relaxed in r²SCAN+rVV10 by our DFT code.", "cubic_cell_side_angstrom": 10.758, "positions_angstrom": {"Al": [[7.13, 6.04, 6.14], [0.77, 9.9, 0.01], [5.68, 9.32, 9.37], [7.81, 6.99, 9.96], [2.89, 8.63, 7.86], [8.27, 8.78, 7.79], [6.69, 1.43, 9.92], [10.1, 7.96, 1.01], [9.69, 1.57, 9.83], [7.19, 7.91, 2.08], [10.58, 4.13, 9.7], [4.78, 2.88, 5.7]], "Hf": [[10.53, 3.29, 2.17], [0.49, 10.08, 7.62], [0.95, 6.59, 9.25], [3.96, 5.74, 7.51]], "N": [[8.82, 4.39, 2.37], [6.88, 2.06, 8.22], [7.61, 7.92, 6.25], [3.52, 7.2, 2.01], [9.26, 10.13, 6.95], [9.48, 1.92, 3.23], [8.42, 4.9, 5.1], [4.2, 0.58, 3.24]], "O": [[4.49, 4.93, 9.44], [6.17, 2.97, 10.63], [7.67, 4.89, 7.46], [0.98, 8.01, 7.67], [2.65, 5.83, 3.95], [5.77, 6.28, 4.89], [3.05, 2.04, 9.12], [6.18, 4.07, 3.2], [9.84, 2.84, 8.59], [1.58, 4.06, 9.24], [7.09, 9.92, 8.44], [8.18, 10.58, 4.29], [5.92, 10.32, 5.95], [5.07, 4.02, 6.98], [6.2, 7.73, 9.98], [3.04, 7.09, 8.87], [2.32, 9.67, 6.45], [10.15, 9.74, 1.22], [10.63, 5.57, 10.74], [0.12, 7.12, 2.33], [6.21, 1.99, 5.18], [2.49, 4.6, 6.59], [8.28, 7.7, 3.45], [0.9, 1.13, 6.87], [6.05, 6.59, 1.8], [3.48, 7.37, 6.35], [10.46, 5.31, 8.16], [3.99, 3.56, 4.17], [6.73, 9.6, 2.11], [4.41, 4.5, 1.46], [7.46, 5.29, 9.97], [2.46, 5.88, 0.06], [2.18, 10.43, 0.96], [3.28, 2.07, 6.16], [0.17, 10.13, 4.91], [4.18, 8.99, 0.08], [5.02, 8.81, 4.05], [8.41, 7.48, 0.83], [6.69, 1.59, 2.56], [5.45, 0.21, 10.12], [1.31, 2.06, 3.98], [3.7, 1.97, 0.82], [4.61, 9.1, 7.97], [2.16, 9.92, 9.08], [1.79, 3.89, 1.58], [5.74, 6.53, 7.37], [8.71, 2.22, 5.93], [2.26, 9.22, 3.61], [0.63, 8.13, 10.53], [0.38, 3.39, 5.97], [8.25, 1.04, 10.64], [0.43, 4.77, 3.52], [8.98, 7.73, 8.95], [10.4, 2.75, 0.21], [10.72, 0.18, 9.52], [10.36, 7.25, 5.08]], "Y": [[6.96, 4.57, 1.16], [1.67, 7.85, 5.16], [2.52, 0.35, 4.81], [8.5, 0.26, 1.96]], "Zr": [[4.81, 2.43, 2.45], [3.43, 0.35, 10.25], [1.72, 5.96, 1.95], [6.33, 4.02, 8.69], [7.38, 0.72, 6.84], [9.44, 5.97, 3.66], [1.95, 3.94, 4.67], [6.04, 10.65, 3.91], [5.44, 8.29, 6.09], [10.32, 1.3, 5.03], [7.83, 3.13, 4.02], [4.71, 5.73, 3.3], [9.1, 8.89, 5.06], [3.12, 3.75, 10.68], [3.63, 9.28, 2.28], [9.43, 4.11, 6.89], [4.3, 6.95, 0.09], [1.92, 2.75, 7.56]]}}, "density": {"method": "The volume that VASP's r²SCAN+rVV10 gave after the learned potential's quench.", "known_error": "It was 4% from the measured density (root mean square) in 45 oxide glasses and dense films.", "g_per_cm3": 5.39}, "thermal_conductivity": {"method": "Calculated by the harmonic theory of Allen and Feldman, in r²SCAN+rVV10 without spin, by our plane-wave PAW DFT code. That relaxed the cell's atoms again at its volume, to 0.003 eV/Å, and found its force constants by perturbation theory, at 500 eV and Γ. They were interpolated to 4×4×4 wavevectors, with the long-ranged forces of the Born charges. A mode's diffusivity sums its couplings to the others by the heat flux, and we gave that sum's delta function a Gaussian's standard deviation of 1.2 meV, which is four spacings of the lower half of the modes. The modes have Bose–Einstein statistics, and the structure is frozen at every temperature. Anharmonicity, the long free paths of sound waves, any electrons' heat and a film's interfaces are left out.", "known_error": "It usually reads low, and it failed its check on films. For about 55 bulk oxide glasses at room temperature, it gave a median 0.8 of the measured value, and 0.65 to 1.1 for eight in ten. About a quarter of those were measured as diffusivities, which we multiplied by our own heat capacities. For 19 oxide and nitride films the median was 0.8 too, but that range was 0.5 to 1.6, and it predicted the changes between one laboratory's films no better than assuming none. In–Zn and In–Ga–Zn oxides read 0.45 to 0.75, and no oxide of Hf or Zr could be checked. Other temperatures are nearly unchecked, and the cold values can be much lower still, as Si₃N₄'s was at 100 K.", "at_300_k_w_per_m_k": 1.03, "along_x_y_and_z_at_300_k_w_per_m_k": [1.01, 1.07, 1.01], "by_temperature_w_per_m_k": {"100 K": 0.478, "150 K": 0.687, "200 K": 0.84, "250 K": 0.95, "300 K": 1.03, "400 K": 1.13, "500 K": 1.18, "600 K": 1.22}}, "dielectric_response": {"method": "Perturbation theory in r²SCAN+rVV10 by our DFT code, on a shifted 2×2×2 mesh, with the ions' part from the harmonic modes at Γ. One soft mode can dominate that part in a cell.", "known_error": "These weren't themselves checked against measurements. In 356 oxide cells both constants were a median 2% above those of a method in VASP, whose static constant erred by about 25% against measured oxides. That one was 1.6 to 1.8 times too high for five of nine films with much La or Zr, and only 0.4 to 0.6 of the four highest measured constants, those of Nb₂O₅, SrTa₂O₆, LaLuO₃ and a bismuth borate.", "electronic_dielectric_constant": 4.44, "static_dielectric_constant": 19.8, "mean_born_charges_e": {"Al": 2.91, "Hf": 4.85, "N": -3.02, "O": -2.39, "Y": 3.9, "Zr": 4.89}}, "run_times": ["r²SCAN+rVV10 relaxation, perturbation theory with a field and Allen–Feldman sums in our DFT code (102 atoms): 604 s on 16 vCPUs (AMD EPYC)."]}